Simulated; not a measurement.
{"formula": "Rb2O2H2SeCl4", "space_group": "Cmc2_1", "property": "orbital make-up of the electronic states", "method": {"name": "r²SCAN, with Löwdin's projections of the states", "program": "our DFT code", "known_error": "In our tests on 61 crystals, our DFT code and VASP agreed within 0.05 eV on a centre and 1 point on a share nine times in ten, but another choice of orbitals often changes a share by 10 to 60% of itself, and typically moves a centre by 0.1 eV, or by 0.3 for an early metal's d and 0.7 for a metal's p."}, "notes": ["Our DFT code projects the states on free atoms' orbitals, made orthogonal by Löwdin's method, and our own script averages over energy, so counts and shares are approximate.", "A shell's centre is the mean energy of the middle 80% of its filled states, over all its element's atoms, and its marks are the means around their 10% and 90% points. Its count includes its share of the bonds, so a formally empty shell has one too.", "What a shell has below the lowest energy that is counted, as in the 2s bands of N, O and F, is left out, so its count can be short.", "Energies are from the valence-band top, and states are counted down to −12 eV, or −17 for Rb 4p. A shell may have gaps between its marks, so its centre is a mean and needn't be a level. Weight in a distant band can pull a mark far out, and the centre too.", "The shares of the highest filled and the lowest empty state are means over any states that are degenerate with them. Those within 0.3 eV can differ, since a flatter band nearby can outweigh that state.", "The rest of the states lies in shells that aren't named, such as most elements' outer s, or in no orbital, as between the atoms. Most metals' empty p shells aren't projected on, so their neighbours' counts and shares take in part of that weight.", "These states are calculated without spin–orbit coupling, which would split Rb 4p and Se 4p.", "The remaining notes are on the crystal's structure and ground state.", "The gap in r²SCAN is typically 20 to 30% too narrow, by our tests."], "values": {"filled_shells": {"Rb 4p": {"electrons_per_atom": 6.0, "centre_eV": -8.59, "lower_mark_eV": -8.7, "upper_mark_eV": -8.5}, "O 2p": {"electrons_per_atom": 4.9, "centre_eV": -3.1, "lower_mark_eV": -6.9, "upper_mark_eV": -1.0}, "H 1s": {"electrons_per_atom": 0.3, "centre_eV": -6.69, "lower_mark_eV": -7.1, "upper_mark_eV": -3.6}, "Se 4p": {"electrons_per_atom": 2.3, "centre_eV": -4.75, "lower_mark_eV": -5.3, "upper_mark_eV": -3.1}, "Cl 3p": {"electrons_per_atom": 5.5, "centre_eV": -1.26, "lower_mark_eV": -3.1, "upper_mark_eV": -0.5}}, "shares_within_0.3_eV_of_the_valence_band_top_percent": {"Cl 3p": 81, "Se 4p": 5, "O 2p": 4, "the rest": 10}, "shares_within_0.3_eV_of_the_conduction_band_bottom_percent": {"Se 4p": 47, "Cl 3p": 30, "O 2p": 12, "H 1s": 3, "the rest": 8}, "shares_of_the_highest_filled_state_percent": {"Cl 3p": 81, "Se 4p": 5, "O 2p": 3, "the rest": 11}, "shares_of_the_lowest_empty_state_percent": {"Se 4p": 46, "Cl 3p": 24, "O 2p": 14, "H 1s": 5, "the rest": 10}}, "structure": {"cell": {"a": 10.445, "b": 9.981, "c": 9.229}, "sites": [["Rb", "8b", 0.2141, 0.2411, 0], ["O", "4a", 0, 0.04, 0.9975], ["O", "4a", 0, 0.4546, 0.9498], ["H", "4a", 0, 0.0035, 0.4041], ["H", "4a", 0, 0.0331, 0.5663], ["Se", "4a", 0, 0.4876, 0.7785], ["Cl", "4a", 0, 0.2421, 0.7017], ["Cl", "4a", 0, 0.2654, 0.2897], ["Cl", "8b", 0.2376, 0.4955, 0.7492]], "relaxed_in": "r²SCAN", "starting_structure": "a measured one from the Crystallography Open Database"}, "ground_state": {"method": "r²SCAN", "program": "our DFT code", "energy_above_hull_meV_per_atom": 0, "magnetic_order": "none"}, "notes_on_the_results": {"notes": ["The highest energy at which Rb 4p holds most of the states is −8.51 eV, and the next band begins 1.35 eV above that."]}, "run_times": {"this_property": ["Our DFT code, r²SCAN single point with density of states (22 atoms, 48 k-points, 384-point k-mesh for the density of states): 55 s on 16 vCPUs (AMD EPYC)."]}}